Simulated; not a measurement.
{"title": "On bare CoO(100), one Co atom takes 2 acnac", "sort": "removal by an acid", "process": "A model of a step in thermal atomic layer etching. Materials and reagents are varied systematically, so this pair needn't be a known or workable etch.", "surface": "bare CoO(100). The reacting atom is one of the top Co atoms, chosen for its low coordination. It starts with 5 O as neighbours.", "notation": "Each energy is that of its equation's right side less the left, so it's negative where energy is released. What isn't in square brackets is a gas. acnac is 4-iminopent-2-en-2-olate.", "series": [{"series": "On oxides, a metal atom takes 2 acnac", "what_changes": "the surface", "here": "bare CoO(100)"}, {"series": "On the (100) face of a rock-salt oxide, a metal atom takes 2 acnac", "what_changes": "the compound", "here": "CoO"}, {"series": "On bare CoO(100), one Co atom takes 2 of an anionic ligand", "what_changes": "the ligand", "here": "acnac"}, {"series": "On bare CoO(100), one Co atom takes one acnac after another", "what_changes": "their number", "here": 2}, {"series": "On oxides, a metal atom takes as many acnac as its valence", "what_changes": "the surface", "here": "bare CoO(100)"}], "method": {"slab": "The slab was cut from the crystal, at r²SCAN+rVV10's lattice, as a stoichiometric and nonpolar one whose ending the learned potential PET-MAD chose. Both its sides were relaxed in r²SCAN+rVV10 before its lowest atoms were held. Its ions start in high spin, in an antiferromagnetic order. The searches for lower electronic states keep that order, and no Hubbard U is used. For this record DFT relaxed all but the 32 held atoms of the slab's 128 (Co₆₄O₆₄), in a periodic cell of 11.94 by 12.27 Å at 76° (1.42 nm²) that is 25 Å high.", "dft": "Plane-wave PAW DFT in our DFT code, with a cutoff of 570 eV (around which the plane waves fade out), the Γ point alone, Gaussian smearing of 0.02 eV and a dipole correction. Each gas is one molecule in a box, at the same cutoff. Structures were converged on r²SCAN+rVV10's own forces, to 0.03 eV/Å unless a doubt says otherwise, by our optimiser, in which a learned potential only chooses the next point. Each energy is then a single point with a search for lower electronic states, magnetic ones included. The values in HSE06-D3(BJ), rev-vdW-DF2 and RPBE are such single points on r²SCAN+rVV10's structures, and not those methods' own minima or saddles. RPBE has no dispersion term, so can put a state that dispersion binds, as it does a large adsorbed molecule, far too high.", "search": "Each changed surface was searched with the potential PET-MAD-S 1.6, learned from r²SCAN without spin, with D3(BJ) added, in 480 to 672 relaxations from random starts, short hot dynamics, ligands placed anew, hops of anions and hops of protons. That potential was shown Mg in place of Co, and Zn for the reacting atom, and in a second search Co itself there, for low spin. The lowest forms were then annealed and ranked again by a second learned potential, for further starts. Only forms in which every ligand is whole and bonded to the reacting atom, and no other metal atom has moved by over 1.6 Å, were counted. Those counts include a deeper search, from new starts and with more moves of anions, for the surface with 1 acnac on its Co atom and 1 H on its O atoms, the surface with 2 acnac on its Co atom and 2 H on its O atoms and the surface without its Co atom and with 2 H in its place. The vacancy was also searched without the limit on moves, which gained 0.1 eV at most. Molecules' shapes and spins were searched with the learned potential OrbMol-v2. DFT relaxed the lowest one or few of each, and its own lowest is given. A lower form may exist.", "crystal": "The bulk crystal is CoO in the space group Fm-3m, relaxed in r²SCAN+rVV10, with a 8×8×8 mesh of k-points. It starts as an antiferromagnet, and its largest moment in μB ends at 2.6 in HSE06-D3(BJ), 2.4 in RPBE, 2.4 in rev-vdW-DF2 and 2.5 in r²SCAN+rVV10."}, "known_errors": ["This sort missed our check against whether acetylacetone etches oxide powders continuously, a little or not at all, which tests only an order. Over 9 cases, the energy of an atom's whole removal from one flat face in r²SCAN+rVV10 put 7 of 20 like pairs (35%) in the measured order, where the mark was 75% and chance gives 50%. So these energies alone don't tell which oxides an acid etches. No other acid was tested. Split afterwards, 4 of 6 pairs of one valence were right, but only 3 of the other 14. The likely reason is that these energies lack the entropy of the gas that is used up, and so favour a metal that takes more ligands.", "A search with twice the effort and another seed led DFT to a form of one of the changed surfaces over 0.1 eV lower in 11 of 46 repeated cases (by up to 1.33 eV). Those repeats were made without any deeper search. On halides, slabs with 1.5 to 2.1 times the atoms changed 12 cases' energies by 0.076 eV on average (2.1% of their mean size), and by at most 0.22. VASP, on the same structures and where it found the same total moments, changed 26 cases' energies by 0.035 eV on average (1.3% of their mean size), and by at most 0.18. A finer k-mesh changed 24 cases' energies by 0.007 eV on average (0.2% of their mean size), and by at most 0.08.", "With two or more ligands on the atom, one search alone can miss a far lower form. ", "Molecules and crystals passed our check of the changes between like cases, against measured or tabulated enthalpies, which include the vibrations that these energies lack. r²SCAN+rVV10's mean errors, with their shares of the enthalpies' mean size, were 0.17 eV (5%) for 19 sublimations of halides, 0.10 eV (9%) for 13 gaseous dimers and adducts, 0.31 eV (33%) for 9 gas reactions that each exchange two to four F for Cl (half of it from InF₃ alone) and 0.33 eV (35%) for 4 reactions that form gaseous acetylacetonates. In the first two groups its values mostly lie above the enthalpies. On r²SCAN+rVV10's structures the four shares were 4, 8, 50 and 52% in HSE06-D3(BJ); 11, 10, 39 and 46% in rev-vdW-DF2; 43, 42, 41 and 53% in RPBE; 4, 5, 35 and 24% in ωB97M-V.", "Energies are electronic ones, extrapolated to no smearing, with no zero-point, thermal or entropy terms and no spin–orbit coupling. They hold for this slab and coverage, and the slab's size wasn't varied for this case.", "These are differences between minima. No barrier was calculated, nor any decomposition of the ligands, and each gas is the one written molecule, though some would condense or form larger ones."], "doubts": ["Some of these results are doubtful; see the notes after them."], "values": [{"quantity": "energy to take up the last ligand from its acid", "definition": "[the surface with 1 acnac on its Co atom and 1 H on its O atoms] + Hacnac → [the surface with 2 acnac on its Co atom and 2 H on its O atoms]", "eV": {"r²SCAN+rVV10": -1.88, "HSE06-D3(BJ)": -1.6, "rev-vdW-DF2": -1.88, "RPBE": -0.14}, "agreement": "The 3 methods with dispersion agree on the sign, and span 0.28 eV, or 15% of r²SCAN+rVV10's value. RPBE, without dispersion, has the same sign as r²SCAN+rVV10."}, {"quantity": "energy for the atom to leave with its ligands", "definition": "[the surface with 2 acnac on its Co atom and 2 H on its O atoms] → [the surface without its Co atom and with 2 H in its place] + Co(acnac)₂", "eV": {"r²SCAN+rVV10": 2.5, "HSE06-D3(BJ)": 2.85, "rev-vdW-DF2": 1.39, "RPBE": -1.14}, "agreement": "The 3 methods with dispersion agree on the sign, and span 1.46 eV, or 58% of r²SCAN+rVV10's value. RPBE, without dispersion, has the opposite sign to r²SCAN+rVV10."}, {"quantity": "energy of the whole removal from this site", "definition": "[the starting surface] + 2 Hacnac → [the surface without its Co atom and with 2 H in its place] + Co(acnac)₂", "eV": {"r²SCAN+rVV10": -0.68, "HSE06-D3(BJ)": 0.09, "rev-vdW-DF2": -1.7, "RPBE": -1.11}, "agreement": "The 3 methods with dispersion disagree on the sign, and span 1.79 eV, at least twice the size of r²SCAN+rVV10's value. RPBE, without dispersion, has the same sign as r²SCAN+rVV10."}, {"quantity": "energy of the whole removal from the bulk crystal", "definition": "[one Co atom's share of the bulk crystal] + 2 Hacnac → Co(acnac)₂ + H₂O", "eV": {"r²SCAN+rVV10": -0.02, "HSE06-D3(BJ)": 0.38, "rev-vdW-DF2": -0.7, "RPBE": -0.91}, "agreement": "The 3 methods with dispersion disagree on the sign, and span 1.08 eV."}], "notes": ["For the surface with 1 acnac on its Co atom and 1 H on its O atoms, a form whose total moment is 2 μB larger lies only 0.28 eV higher in r²SCAN+rVV10. The other methods didn't calculate it.", "For the surface with 2 acnac on its Co atom and 2 H on its O atoms, a form whose total moment is 2 μB larger lies only 0.01 eV higher in r²SCAN+rVV10. The other methods didn't calculate it.", "With 2 acnac, the Co atom has moved 3.0 Å from its site, and is already partly removed.", "For Co(acnac)₂, a form whose total moment is 2 μB larger lies only 0.29 eV higher in r²SCAN+rVV10. The other methods didn't calculate it.", "In rev-vdW-DF2 a slab has next to no gap where r²SCAN+rVV10 gives it one, so those values are less sure.", "HSE06-D3(BJ)'s values are less sure, since the program warned of the starting surface, the surface with 1 acnac on its Co atom and 1 H on its O atoms, the surface with 2 acnac on its Co atom and 2 H on its O atoms and the surface without its Co atom and with 2 H in its place (dispersion reference change, unfinished search).", "D3's coefficients for Co switch near these structures, by a step of about 0.08 eV for each such atom, so HSE06-D3(BJ)'s values, and any that build on them, are less sure."], "states": {"about": "All of these are r²SCAN+rVV10's, unless a key names another method. An atom's number is its place in the cell, and a bonded neighbour is any atom within about 1.3 times the sum of the covalent radii. Atoms' moments are Hirshfeld's. A slab's gap and edges are those of the whole thin slab at its k-points, surface states and underside included, so they aren't the material's own. Where a molecule has no bound empty level, its LUMO is a state of its box. The dipole is the whole cell's, and is positive where its positive end is on top. Numbers differ from state to state. Positions are those of the reacting atom, its ligands and their bonded neighbours, or of the atoms around a vacancy, with the vacuum along +z.", "each": [{"state": "the starting surface", "formula": "Co₆₄O₆₄", "bonded_neighbours_Å": {"Co55": "O103 2.09, O106 2.09, O81 2.10, O108 2.12, O105 2.12"}, "bonds_that_tie_it_to_the_surface_Å": {"Co55": [2.09, 2.09, 2.1, 2.12, 2.12]}, "bader_charges_e": {"Co55": 1.3}, "moments_muB": {"cell": 0.0, "Co55": 2.58, "sizes on the other Co": "2.53 to 2.58"}, "gap_eV": {"r²SCAN+rVV10": 1.05, "HSE06-D3(BJ)": 3.11}, "band_edges_from_the_vacuum_eV": {"r²SCAN+rVV10": {"highest_filled": -4.02, "lowest_empty": -2.96}, "HSE06-D3(BJ)": {"highest_filled": -5.07, "lowest_empty": -1.96}}, "dipole_e_Å": -0.01, "positions_Å": "Co55 2.99 6.04 12.30; O81 2.99 5.98 10.21; O103 1.49 7.51 12.33; O105 1.49 4.53 12.33; O106 4.48 7.51 12.33; O108 4.48 4.53 12.33"}, {"state": "the surface with 1 acnac on its Co atom and 1 H on its O atoms", "formula": "Co₆₄C₅H₉NO₆₅", "other_starts_relaxed_by_dft_lie_higher_by_eV": [0.0, 0.03, 0.04, 0.28, 0.32, 0.32], "bonded_neighbours_Å": {"Co55": "O129 1.95, O103 2.07, O81 2.10, O105 2.10", "H144": "O108 0.98"}, "bonds_that_tie_it_to_the_surface_Å": {"Co55": [2.07, 2.1, 2.1]}, "ligands'_bonds_to_metal_atoms_Å": ["acnac: O129–Co55 1.95, N135–Co60 2.01"], "rise_from_its_starting_place_Å": 0.12, "bader_charges_e": {"Co55": 1.33, "O129": -1.26, "N135": -1.27, "sum over the ligands": -0.69}, "moments_muB": {"cell": 0.0, "Co55": 2.55, "sizes on the other Co": "2.52 to 2.58"}, "gap_eV": {"r²SCAN+rVV10": 1.02, "HSE06-D3(BJ)": 3.11}, "dipole_e_Å": 0.2}, {"state": "the surface with 2 acnac on its Co atom and 2 H on its O atoms", "formula": "Co₆₄C₁₀H₁₈N₂O₆₆", "other_starts_relaxed_by_dft_lie_higher_by_eV": [0.0, 0.01, 0.01, 0.16, 0.22], "bonded_neighbours_Å": {"Co55": "N135 1.95, N152 2.00, O103 1.95, O129 2.05, O146 2.13", "H144": "O106 0.97", "H145": "O105 0.97"}, "bonds_that_tie_it_to_the_surface_Å": {"Co55": [1.95]}, "ligands'_bonds_to_metal_atoms_Å": ["acnac: O129–Co55 2.05, O129–Co56 2.13, N135–Co55 1.95", "acnac: O146–Co50 2.16, O146–Co55 2.13, N152–Co52 2.27, N152–Co55 2.00"], "rise_from_its_starting_place_Å": 2.04, "bader_charges_e": {"Co55": 1.29, "O129": -1.26, "N135": -1.28, "O146": -1.25, "N152": -1.29, "sum over the ligands": -1.42}, "moments_muB": {"cell": 0.0, "Co55": 2.52, "sizes on the other Co": "2.51 to 2.58"}, "gap_eV": {"r²SCAN+rVV10": 0.85, "HSE06-D3(BJ)": 2.57}, "band_edges_from_the_vacuum_eV": {"r²SCAN+rVV10": {"highest_filled": -3.22, "lowest_empty": -2.37}, "HSE06-D3(BJ)": {"highest_filled": -4.24, "lowest_empty": -1.67}}, "dipole_e_Å": 0.61, "positions_Å": "Co50 -0.17 6.08 12.34; Co52 -0.09 9.05 12.41; Co55 1.41 7.60 14.34; Co56 2.97 9.12 12.36; O103 1.31 7.59 12.40; O105 1.60 4.30 12.45; O106 4.59 7.50 12.29; O129 3.05 8.82 14.47; C130 4.16 8.51 15.07; C131 5.09 9.66 15.35; C132 4.50 7.23 15.48; C133 3.69 6.07 15.43; C134 4.32 4.76 15.80; N135 2.43 6.10 15.05; H136 4.73 10.20 16.23; H137 5.07 10.36 14.51; H138 6.11 9.32 15.55; H139 5.49 7.11 15.90; H140 4.68 4.29 14.88; H141 5.16 4.89 16.48; H142 3.59 4.09 16.26; H143 1.97 5.19 15.16; H144 4.00 7.02 12.88; H145 1.89 5.03 13.02; O146 -0.30 6.33 14.48; C147 -1.42 6.65 15.02; C148 -2.33 5.50 15.36; C149 -1.81 7.95 15.36; C150 -1.04 9.11 15.21; C151 -1.61 10.42 15.69; N152 0.17 9.13 14.66; H153 -3.35 5.82 15.58; H154 -1.94 4.99 16.25; H155 -2.33 4.78 14.55; H156 -2.79 8.06 15.82; H157 -0.94 10.89 16.41; H158 -1.70 11.09 14.83; H159 -2.59 10.30 16.14; H160 0.61 10.05 14.72"}, {"state": "Hacnac", "formula": "C₅H₉NO", "bonded_neighbours_Å": {"H1": "N8 1.02"}, "bader_charges_e": {"H1": 0.51, "O2": -1.21, "N8": -1.28}}, {"state": "the surface without its Co atom and with 2 H in its place", "formula": "Co₆₃H₂O₆₄", "other_starts_relaxed_by_dft_lie_higher_by_eV": [0.19], "bonded_neighbours_Å": {"H128": "O105 0.97", "H129": "O104 0.97", "O105": "H128 0.97, Co59 2.07, Co49 2.09, Co25 2.14", "O80": "Co27 2.03, Co23 2.03, Co25 2.05, Co47 2.07, Co14 2.07", "O104": "H129 0.97, Co61 2.03, Co54 2.04, Co27 2.22", "O102": "Co52 2.01, Co55 2.03, Co50 2.05, Co14 2.11", "O107": "Co60 1.94, Co61 2.02, Co59 2.02, Co47 2.08", "Co55": "O102 2.03, O78 2.03, O99 2.03, O96 2.07", "Co61": "O111 2.00, O107 2.02, O104 2.03, O84 2.10", "Co50": "O103 2.00, O73 2.02, O98 2.05, O102 2.05"}, "moments_muB": {"cell": -3.0, "sizes on the other Co": "2.52 to 2.58"}, "gap_eV": {"r²SCAN+rVV10": 1.03, "HSE06-D3(BJ)": 3.08}, "dipole_e_Å": 0.06, "positions_Å": "Co50 -0.12 6.24 12.24; Co55 2.77 9.10 12.23; Co61 3.20 2.97 12.32; O80 2.99 5.97 10.12; O102 1.33 7.68 12.38; O104 1.61 4.23 12.49; O105 4.66 7.39 12.37; O107 4.70 4.32 12.35; H128 3.91 7.10 12.92; H129 1.80 4.95 13.10"}, {"state": "Co(acnac)₂", "formula": "CoC₁₀H₁₆N₂O₂", "other_starts_relaxed_by_dft_lie_higher_by_eV": [0.2, 0.29], "bonded_neighbours_Å": {"Co1": "O17 1.84, O2 1.84, N23 1.84, N8 1.84"}, "bader_charges_e": {"Co1": 1.16, "O2": -1.19, "N8": -1.23, "O17": -1.19, "N23": -1.23}, "moments_muB": {"molecule": 1.0, "Co1": 0.99}, "homo_lumo_gap_eV": {"r²SCAN+rVV10": 1.89, "HSE06-D3(BJ)": 4.02}, "positions_Å": "Co1 9.00 10.50 11.00; O2 8.03 12.01 11.38; C3 7.92 12.62 12.53; C4 7.05 13.83 12.49; C5 8.55 12.22 13.69; C6 9.38 11.08 13.78; C7 10.00 10.75 15.10; N8 9.62 10.33 12.73; H9 7.43 14.54 11.76; H10 6.99 14.32 13.47; H11 6.04 13.55 12.17; H12 8.39 12.81 14.59; H13 9.23 10.58 15.85; H14 10.63 9.86 15.04; H15 10.61 11.58 15.46; H16 10.23 9.54 12.90; O17 9.97 8.99 10.62; C18 10.07 8.39 9.48; C19 10.95 7.18 9.51; C20 9.45 8.79 8.32; C21 8.61 9.92 8.23; C22 7.99 10.26 6.90; N23 8.38 10.67 9.28; H24 10.56 6.46 10.23; H25 11.02 6.70 8.54; H26 11.95 7.46 9.85; H27 9.61 8.20 7.42; H28 7.38 9.43 6.55; H29 7.37 11.15 6.97; H30 8.77 10.43 6.15; H31 7.76 11.46 9.11"}, {"state": "H₂O", "formula": "H₂O", "bonded_neighbours_Å": {"H1": "O2 0.96"}, "bader_charges_e": {"H1": 0.57, "O2": -1.14}}]}, "notes_on_the_results": {"doubts": ["The relaxation of the surface without its Co atom and with 2 H in its place ran out of steps, with a largest force of 0.04 eV/Å."]}, "run_times": ["r²SCAN+rVV10 relaxation in our DFT code, with the learned potential PET-MAD choosing the steps, 25 runs (128 to 160 atoms): 1,036 to 12,346 s each on 16 vCPUs (AMD EPYC, Intel Xeon).", "r²SCAN+rVV10 single point in our DFT code, with a search for lower electronic states, 18 runs (128 to 160 atoms): 737 to 7,525 s each on 16 vCPUs (AMD EPYC, Intel Xeon, Intel Xeon 6975P-C).", "search for low forms with the learned potential PET-MAD and D3(BJ), 10 runs (129 to 160 atoms): 1,046 to 3,902 s each on 16 vCPUs (AMD EPYC, Intel Xeon).", "search for low forms with the learned potential PET-MAD and D3(BJ) (128 atoms): 2,340 s on 32 vCPUs (AMD EPYC).", "rev-vdW-DF2 single point in our DFT code, with a search for lower electronic states, 5 runs (128 to 160 atoms): 273 to 865 s each on 16 vCPUs (AMD EPYC, Intel Xeon, Intel Xeon Platinum 8488C).", "RPBE single point in our DFT code, with a search for lower electronic states, 5 runs (128 to 160 atoms): 866 to 1,137 s each on 16 vCPUs (AMD EPYC, Intel Xeon 6975P-C).", "HSE06-D3(BJ) single point in our DFT code, with a search for lower electronic states (128 atoms): 78 s on one H200.", "anneals by molecular dynamics, and relaxations with a learned potential, and not DFT, 4 runs (129 to 160 atoms): 108 to 153 s each on one shared H100.", "HSE06-D3(BJ) single point in our DFT code, with a search for lower electronic states, 2 runs (144 to 160 atoms): 104 to 419 s each on one H100.", "search for a molecule's low forms with the learned potential OrbMol-v2, 3 runs (3 to 31 atoms): 8 to 357 s each on 8 vCPUs (AMD EPYC, Intel Xeon).", "r²SCAN+rVV10 relaxation of a molecule in our DFT code, with the learned potential OrbMol-v2 choosing the steps, 5 runs (3 to 31 atoms): 14 to 1,001 s each on 16 vCPUs (AMD EPYC, Intel Xeon).", "r²SCAN+rVV10 single point of a molecule in our DFT code, with a search for lower electronic states, 2 runs (3 to 16 atoms): 32 to 53 s each on 8 vCPUs (AMD EPYC).", "rev-vdW-DF2 single point of a molecule in our DFT code, with a search for lower electronic states, 2 runs (3 to 16 atoms): 18 to 33 s each on 8 vCPUs (AMD EPYC).", "RPBE single point of a molecule in our DFT code, with a search for lower electronic states, 2 runs (3 to 16 atoms): 11 to 18 s each on 8 vCPUs (AMD EPYC).", "HSE06-D3(BJ) single point of a molecule in our DFT code, with a search for lower electronic states (16 atoms): 19 s on one H200.", "ωB97M-V single point of a molecule in our DFT code, with a search for lower electronic states (16 atoms): 20 s on one H200.", "HSE06-D3(BJ) single point in our DFT code, with a search for lower electronic states, 2 runs (129 atoms): 5,246 to 6,693 s each on 16 vCPUs (AMD EPYC).", "r²SCAN+rVV10 single point of a molecule in our DFT code, with a search for lower electronic states, 3 runs (31 atoms): 143 to 522 s each on 16 vCPUs (AMD EPYC, Intel Xeon).", "rev-vdW-DF2 single point of a molecule in our DFT code, with a search for lower electronic states (31 atoms): 132 s on 16 vCPUs (AMD EPYC 9755).", "RPBE single point of a molecule in our DFT code, with a search for lower electronic states (31 atoms): 108 s on 16 vCPUs (Intel Xeon).", "HSE06-D3(BJ) single point of a molecule in our DFT code, with a search for lower electronic states (31 atoms): 528 s on 16 vCPUs (AMD EPYC).", "a run of our DFT code that needed more memory (31 atoms): 99 s on 16 vCPUs (AMD EPYC).", "ωB97M-V single point of a molecule in our DFT code, with a search for lower electronic states (31 atoms): 82 s on one H100.", "HSE06-D3(BJ) single point of a molecule in our DFT code, with a search for lower electronic states (3 atoms): 20 s on 8 vCPUs (AMD EPYC).", "ωB97M-V single point of a molecule in our DFT code, with a search for lower electronic states (3 atoms): 66 s on 8 vCPUs (AMD EPYC).", "r²SCAN+rVV10 single point of the bulk crystal in our DFT code, with a search for lower electronic states (4 atoms): 20 s on 16 vCPUs (AMD EPYC).", "rev-vdW-DF2 single point of the bulk crystal in our DFT code, with a search for lower electronic states (4 atoms): 9 s on 16 vCPUs (AMD EPYC).", "RPBE single point of the bulk crystal in our DFT code, with a search for lower electronic states (4 atoms): 10 s on 16 vCPUs (AMD EPYC).", "HSE06-D3(BJ) single point of the bulk crystal in our DFT code, with a search for lower electronic states (4 atoms): 21 s on one H200."]}